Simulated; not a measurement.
{"formula": "MnGa2MoO6", "space_group": "C2/c", "property": "infrared spectrum", "method": {"name": "r²SCAN+U (U = 1.7 eV on Mn and 2.7 eV on Mo), from the harmonic vibrations at Γ and the Born charges, with those charges from Berry phases, and with the electronic permittivity in HSE06", "program": "dft", "known_error": "In our tests of r²SCAN on 200 measured infrared and Raman lines of 41 crystals, half of the frequencies were within 1.6% and nine in ten within 7%, soft ones worst, but no intensity was compared with a measurement; none of those tests was on a magnet."}, "notes": ["In our tests HSE06's electronic permittivity was 5% below the measured one in MnO, and 7 to 25% below PBEsol+U's in four oxides.", "By symmetry, the optical modes are 14Ag + 16Bg, seen in Raman spectra alone; and 13Au + 14Bu, seen in infrared spectra alone.", "Only a few kinds of bond are examined in naming a mode's motion, so it may also stretch others.", "The lines are at their harmonic, transverse frequencies. Stability away from Γ wasn't calculated. Intensities are areas, averaged over directions and for a mole of the formula as it's written. A relative one has the largest as 100, and is null where symmetry forbids the line. Brackets give the direction of the field that is absorbed. Only the main shares of the kinetic energy are given.", "The remaining notes are on the crystal's structure and ground state.", "The gap in r²SCAN+U may be too narrow, but a U on Mo or W can also open a gap in a crystal that is really a metal.", "r²SCAN+U can choose the wrong magnetic order, or give one to a crystal that really has none."], "caution": "Some of these results are doubtful; see the notes after them.", "values": {"infrared_active_lines": 27, "strongest_line_cm-1": 602, "its_intensity_km_per_mol": 1797, "total_intensity_km_per_mol": 8164, "highest_polar_longitudinal_frequency_cm-1": 800, "lines": [{"frequency_cm-1": 94, "symmetry": "Bg", "relative_intensity": null, "raman_active": true, "kinetic_energy": "Ga 45%, Mn 26%, Mo 16%"}, {"frequency_cm-1": 114, "symmetry": "Bu (⊥ b)", "relative_intensity": 0, "raman_active": false, "kinetic_energy": "Mn 60%, Mo 17%"}, {"frequency_cm-1": 116, "symmetry": "Bg", "relative_intensity": null, "raman_active": true, "kinetic_energy": "Mn 52%, Ga 22%"}, {"frequency_cm-1": 132, "symmetry": "Ag", "relative_intensity": null, "raman_active": true, "kinetic_energy": "Ga 79%, O 18%"}, {"frequency_cm-1": 135, "symmetry": "Bu (⊥ b)", "relative_intensity": 6, "raman_active": false, "kinetic_energy": "Ga 47%, O 36%"}, {"frequency_cm-1": 141, "symmetry": "Ag", "relative_intensity": null, "raman_active": true, "kinetic_energy": "Mo 43%, Ga 41%, O 16%"}, {"frequency_cm-1": 155, "symmetry": "Bg", "relative_intensity": null, "raman_active": true, "kinetic_energy": "Mo 51%, Ga 25%, O 19%"}, {"frequency_cm-1": 157, "symmetry": "Ag", "relative_intensity": null, "raman_active": true, "kinetic_energy": "Mn 43%, Ga 36%, O 17%"}, {"frequency_cm-1": 162, "symmetry": "Bg", "relative_intensity": null, "raman_active": true, "kinetic_energy": "O 56%, Mo 29%"}, {"frequency_cm-1": 166, "symmetry": "Au (∥ b)", "relative_intensity": 0, "raman_active": false, "kinetic_energy": "Ga 51%, Mn 35%"}, {"frequency_cm-1": 175, "symmetry": "Bg", "relative_intensity": null, "raman_active": true, "kinetic_energy": "Mn 47%, Ga 36%"}, {"frequency_cm-1": 177, "symmetry": "Bu (⊥ b)", "relative_intensity": 5, "raman_active": false, "kinetic_energy": "Mn 47%, O 30%, Ga 21%"}, {"frequency_cm-1": 207, "symmetry": "Bu (⊥ b)", "relative_intensity": 12, "raman_active": false, "kinetic_energy": "O 40%, Ga 38%, Mo 15%"}, {"frequency_cm-1": 224, "symmetry": "Au (∥ b)", "relative_intensity": 3, "raman_active": false, "kinetic_energy": "O 50%, Ga 25%, Mo 22%"}, {"frequency_cm-1": 231, "symmetry": "Bu (⊥ b)", "relative_intensity": 5, "raman_active": false, "kinetic_energy": "O 71%, Mo 20%"}, {"frequency_cm-1": 235, "symmetry": "Ag", "relative_intensity": null, "raman_active": true, "kinetic_energy": "O 43%, Mn 34%, Ga 23%"}, {"frequency_cm-1": 239, "symmetry": "Bg", "relative_intensity": null, "raman_active": true, "kinetic_energy": "O 72%, Ga 18%"}, {"frequency_cm-1": 245, "symmetry": "Bg", "relative_intensity": null, "raman_active": true, "kinetic_energy": "Mn 43%, Ga 28%, O 26%"}, {"frequency_cm-1": 247, "symmetry": "Au (∥ b)", "relative_intensity": 0, "raman_active": false, "kinetic_energy": "Ga 51%, O 36%"}, {"frequency_cm-1": 263, "symmetry": "Ag", "relative_intensity": null, "raman_active": true, "kinetic_energy": "Ga 39%, O 34%, Mo 26%"}, {"frequency_cm-1": 265, "symmetry": "Au (∥ b)", "relative_intensity": 2, "raman_active": false, "kinetic_energy": "Ga 40%, Mn 30%, O 30%"}, {"frequency_cm-1": 275, "symmetry": "Ag", "relative_intensity": null, "raman_active": true, "kinetic_energy": "O 55%, Ga 21%, Mn 17%"}, {"frequency_cm-1": 281, "symmetry": "Au (∥ b)", "relative_intensity": 6, "raman_active": false, "kinetic_energy": "Ga 40%, O 29%, Mo 22%"}, {"frequency_cm-1": 281, "symmetry": "Bu (⊥ b)", "relative_intensity": 15, "raman_active": false, "kinetic_energy": "O 43%, Ga 26%, Mn 19%"}, {"frequency_cm-1": 297, "symmetry": "Bg", "relative_intensity": null, "raman_active": true, "kinetic_energy": "O 44%, Mo 22%, Ga 21%"}, {"frequency_cm-1": 303, "symmetry": "Bu (⊥ b)", "relative_intensity": 6, "raman_active": false, "kinetic_energy": "Mo 47%, Ga 30%, O 15%"}, {"frequency_cm-1": 311, "symmetry": "Bu (⊥ b)", "relative_intensity": 10, "raman_active": false, "kinetic_energy": "O 87%"}, {"frequency_cm-1": 318, "symmetry": "Au (∥ b)", "relative_intensity": 0, "raman_active": false, "kinetic_energy": "O 71%, Ga 22%"}, {"frequency_cm-1": 320, "symmetry": "Bg", "relative_intensity": null, "raman_active": true, "kinetic_energy": "O 47%, Ga 32%, Mo 15%"}, {"frequency_cm-1": 322, "symmetry": "Ag", "relative_intensity": null, "raman_active": true, "kinetic_energy": "O 84%"}, {"frequency_cm-1": 350, "symmetry": "Bg", "relative_intensity": null, "raman_active": true, "kinetic_energy": "O 90%"}, {"frequency_cm-1": 366, "symmetry": "Au (∥ b)", "relative_intensity": 43, "raman_active": false, "kinetic_energy": "O 87%"}, {"frequency_cm-1": 382, "symmetry": "Bu (⊥ b)", "relative_intensity": 37, "raman_active": false, "kinetic_energy": "O 83%"}, {"frequency_cm-1": 382, "symmetry": "Ag", "relative_intensity": null, "raman_active": true, "kinetic_energy": "O 86%"}, {"frequency_cm-1": 387, "symmetry": "Bg", "relative_intensity": null, "raman_active": true, "kinetic_energy": "O 71%, Ga 20%"}, {"frequency_cm-1": 404, "symmetry": "Au (∥ b)", "relative_intensity": 19, "raman_active": false, "kinetic_energy": "O 88%"}, {"frequency_cm-1": 430, "symmetry": "Ag", "relative_intensity": null, "raman_active": true, "kinetic_energy": "O 85%"}, {"frequency_cm-1": 456, "symmetry": "Bu (⊥ b)", "relative_intensity": 26, "raman_active": false, "kinetic_energy": "O 70%, Mo 16%"}, {"frequency_cm-1": 464, "symmetry": "Bg", "relative_intensity": null, "raman_active": true, "kinetic_energy": "O 72%, Mo 19%"}, {"frequency_cm-1": 497, "symmetry": "Ag", "relative_intensity": null, "raman_active": true, "kinetic_energy": "O 90%"}, {"frequency_cm-1": 499, "symmetry": "Au (∥ b)", "relative_intensity": 24, "raman_active": false, "kinetic_energy": "O 93%"}, {"frequency_cm-1": 516, "symmetry": "Bu (⊥ b)", "relative_intensity": 82, "raman_active": false, "kinetic_energy": "O 86%", "motion": "stretches Ga–O"}, {"frequency_cm-1": 530, "symmetry": "Bg", "relative_intensity": null, "raman_active": true, "kinetic_energy": "O 91%", "motion": "stretches Ga–O"}, {"frequency_cm-1": 573, "symmetry": "Ag", "relative_intensity": null, "raman_active": true, "kinetic_energy": "O 89%"}, {"frequency_cm-1": 594, "symmetry": "Bg", "relative_intensity": null, "raman_active": true, "kinetic_energy": "O 90%", "motion": "stretches Ga–O"}, {"frequency_cm-1": 595, "symmetry": "Au (∥ b)", "relative_intensity": 21, "raman_active": false, "kinetic_energy": "O 92%", "motion": "stretches Ga–O"}, {"frequency_cm-1": 602, "symmetry": "Bu (⊥ b)", "relative_intensity": 100, "raman_active": false, "kinetic_energy": "O 88%", "motion": "stretches Ga–O"}, {"frequency_cm-1": 615, "symmetry": "Bu (⊥ b)", "relative_intensity": 2, "raman_active": false, "kinetic_energy": "O 93%", "motion": "stretches Ga–O"}, {"frequency_cm-1": 619, "symmetry": "Ag", "relative_intensity": null, "raman_active": true, "kinetic_energy": "O 91%", "motion": "stretches Ga–O"}, {"frequency_cm-1": 631, "symmetry": "Au (∥ b)", "relative_intensity": 6, "raman_active": false, "kinetic_energy": "O 93%", "motion": "stretches Ga–O"}, {"frequency_cm-1": 652, "symmetry": "Bg", "relative_intensity": null, "raman_active": true, "kinetic_energy": "O 89%", "motion": "stretches Ga–O"}, {"frequency_cm-1": 660, "symmetry": "Ag", "relative_intensity": null, "raman_active": true, "kinetic_energy": "O 92%", "motion": "stretches Ga–O"}, {"frequency_cm-1": 696, "symmetry": "Au (∥ b)", "relative_intensity": 0, "raman_active": false, "kinetic_energy": "O 98%", "motion": "stretches Ga–O"}, {"frequency_cm-1": 701, "symmetry": "Bg", "relative_intensity": null, "raman_active": true, "kinetic_energy": "O 96%", "motion": "stretches Ga–O"}, {"frequency_cm-1": 713, "symmetry": "Bu (⊥ b)", "relative_intensity": 16, "raman_active": false, "kinetic_energy": "O 96%", "motion": "stretches Ga–O"}, {"frequency_cm-1": 757, "symmetry": "Au (∥ b)", "relative_intensity": 5, "raman_active": false, "kinetic_energy": "O 94%", "motion": "stretches Ga–O"}, {"frequency_cm-1": 758, "symmetry": "Ag", "relative_intensity": null, "raman_active": true, "kinetic_energy": "O 98%", "motion": "stretches Ga–O"}]}, "structure": {"cell": {"a": 9.718, "b": 9.221, "c": 5.307, "beta": 99.38}, "sites": [["Mn", "4e", 0, 0.086, 0.25], ["Ga", "8f", 0.1902, 0.407, 0.3017], ["Mo", "4e", 0, 0.7288, 0.25], ["O", "8f", 0.1081, 0.2613, 0.0984], ["O", "8f", 0.118, 0.1021, 0.6354], ["O", "8f", 0.1359, 0.4219, 0.623]], "relaxed_in": "r²SCAN+U (U = 1.7 eV on Mn and 2.7 eV on Mo)", "starting_structure": "a calculated one from the Alexandria database"}, "ground_state": {"method": "r²SCAN+U", "program": "dft", "energy_above_hull_meV_per_atom": 56, "magnetic_order": "antiferromagnetic"}, "notes_on_the_results": {"notes": ["The second strongest line, at 516 cm⁻¹, is 82% as strong as the strongest, so a small error could make them change places.", "The Born charges, as means over directions and each element's atoms, are 2.40 for Mn, 3.07 for Ga, 4.89 for Mo and −2.24 for O. A line's dipole needn't follow from the mean Born charges, since their principal values run from 1.86 to 2.80 for Mn and from −3.79 to −1.28 for O.", "The remaining notes are on the crystal's structure and ground state.", "In rougher runs, whose k-points may differ, another magnetic order lies only 1.7 meV per Mn or Mo atom above the one that is given, and has a gap in r²SCAN+U that is about 0.4 eV narrower."]}, "run_times": {"this_property": ["r²SCAN+U finite-difference Γ-point phonons with their ground state (20 atoms, 108 k-points, spin-polarised): 55 min on 16 vCPUs (Intel Xeon).", "r²SCAN+U single point with Berry-phase polarisation, 31 runs (20 atoms, 252 k-points, spin-polarised): 46 s to 2.6 min each on 16 vCPUs, summing to 63 min.", "HSE06 single point (20 atoms, 36 k-points, spin-polarised): 5.8 min on 16 vCPUs (Intel Xeon).", "HSE06 DFPT permittivity and Born charges with their ground state (20 atoms, 36 k-points, further k-points of its own for the field's response, spin-polarised): 10 min on 32 vCPUs (Intel Xeon).", "Together these used 38 vCPU-hours."]}}